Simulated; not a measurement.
{"case": "As in place of Si at the interface of Ti₅Si₃(0001) on Si(111)", "method": "The results below are calculated by density functional theory, and not measured. Each follows the name of its functional. The learned potential PET-MAD relaxed 267 starting structures. From its lowest and displacements of the best, r²SCAN in our DFT code (PAW, 500 eV, Gaussian smearing of 0.1 eV) relaxed 23 to 0.02 eV/Å on a shifted 3×3 k-mesh, and gave the listed sites' values on 6×6. The slab has a dipole correction. Its two ends are held, at the distance that PET-MAD's relaxation or else the clean cell gave, unless r²SCAN's stress across it was over 0.3 GPa and so reset that. HSE06, also in our DFT code, ran on the whole cell at r²SCAN's structures. Its value is its difference from r²SCAN on 4×4, added to r²SCAN's. Taking that on 3×3 instead moves the energies and shifts that are given by up to 0.02 eV. For 5 of HSE06's sites our DFT code warned that a state with a gap or unpaired electrons might lie lower, which wasn't pursued. Band edges are the bulk crystal's in the same functional, placed in the cell by the potential at its atoms. For the lower density, only each region's lowest site, and any undistorted rival of a distorted one, were relaxed again by r²SCAN in a wider cell, with spin where they had it and values on 3×3. The meshes leave a change of under about 0.03 eV between the densities unresolved. A site has spin only where a moment is given. Nothing has spin–orbit coupling.", "check_against_measurements": "This method failed its check against measurements: r²SCAN missed 14 segregation and partition energies at silicides and germanides by 0.46 eV (root mean square), against 0.28 eV for guessing zero, though nearly all of those rest on one study each and about half weren't at equilibrium. Its shifts at the lowest site missed 22 measured changes in the effective barrier, mostly at unknown densities of dopant, by 0.26 eV, against 0.29 eV for guessing no change, and had the right sign for only 11 of the 15 that were 0.1 eV or more. No measurement tested the segregation energy from the semiconductor's interior, which site is lowest, the barriers themselves, or any value in HSE06 or at the lower density.", "numerical_checks": "In 24 cases at contacts, r²SCAN single points in VASP came within 0.08 eV of our DFT code's for one segregation energy each and any shift, and a finer k-mesh moved those by up to 0.04 eV. A longer search found no lower site for that energy but for a form of Se in Si that only a dense sheet can take. A slab thinner by a fifth moved four dopants' energies at one contact by up to 0.07 eV from the semiconductor's interior and 0.13 eV from the metal's.", "limits": "This is one ordered interface at 0 K, with one dopant atom in each cell. It has no steps, dislocations, vacancies, clusters or second phases, which can dominate a real sample, and nothing tests whether so much of the dopant would dissolve.", "interface": "Calculated figures here are r²SCAN's, unless another method is named. Ti₅Si₃ (Mn₅Si₃ type, space group P6_3/mcm, with a = 7.45 and c = 5.11 Å before straining) is laid with its (0001) face on Si(111), and its [1 −1 0 0] direction along the semiconductor's [1 1 −2]. The semiconductor has r²SCAN's own lattice, and the contact is strained to fit it, by +3.4% both along that direction and across it. That leaves it under a mean tension of 7.8 GPa, which a relaxed film lacks. That stress lowers a dopant's energy inside the contact by about 0.24 eV for each 5 Å³ that it adds, and does the opposite for one that shrinks the crystal. This orientation was picked because it fits a small cell, and needn't be the one in which a real film grows. The Si ends in a plane of 3 Si (a whole one has 4). The next plane has 3 Ti and 3 Si, and the one over it 2 Ti and 1 Si. At the interface, 1 Si lies off the contact's own sites, and is counted with it. The bonds from the semiconductor to the contact, up to 1.2 times the sum of the covalent radii, are 12 Si–Ti of 2.56 to 3.01 Å and 3 Si–Si of 2.37 to 2.53 Å. The slab has 29 Å of the semiconductor under 16 Å of the contact. The contact's far face is held on the strained crystal's sites, and is bare. The clean slab is calculated without spin, though r²SCAN would give the contact moments of up to 0.5 μB an atom. Hydrogen closes every bond of the semiconductor's far face. The learned potential PET-MAD searched over where each crystal ends and how the two lie, with single atoms of Ti and Si added or removed, and r²SCAN relaxed 10 of its lowest structures. The lowest of those was taken. Short anneals with that potential then found no lower arrangement of the same atoms. The search may have missed a lower structure, and kept only abrupt ones, so any mixing or further reaction of the two crystals is left out. The structure wasn't compared with a measured one.", "definitions": "The segregation energy is that of the cell with As on the lowest site found at the interface, less that with it on the lowest found in one side's interior, both in place of Si. It is negative where the dopant prefers the interface, which reaches from about 4.2 Å under the boundary to 4.1 Å over it. The boundary is the height at which Si, below, meets Ti₅Si₃. The energies in sites count from that lowest site at the interface. Every cell is neutral and has one dopant, so in an interior too the dopants form a sheet. Its carriers can pass to the other side, 1 to 2 nm away, so that reference isn't a bulk crystal's at a set Fermi level. The shift is the doped cell's barrier for electrons less the clean cell's, from the electrostatic potential at the deep atoms of each side, so that it includes any band bending in the first 1 to 2 nm. The barrier for holes changes by as much the other way. A barrier lies between the Fermi level and a band edge of bulk Si, and is negative where the Fermi level is in that band. As was also tried in place of Ti or as an interstitial, with DFT only where the potential put that near the lowest. Sites that replace different atoms are compared at the chemical potentials that the crystals Si and Ti₅Si₃ set.", "warnings": ["In r²SCAN the fit leaves Ti₅Si₃ under a mean tension of 7.8 GPa, which can move a misfitting dopant's energy there by tenths of an eV from a relaxed film's.", "Some of these results are doubtful; see the notes after them."], "dopant_density_in_1e14_per_cm2": 1.95, "segregation_energy_eV": {"from the interior of Si": {"r2SCAN": -1.25, "HSE06": -1.28}, "from the interior of Ti₅Si₃": {"r2SCAN": -0.19, "HSE06": -0.18}}, "electron_barrier_shift_eV": {"r2SCAN": -0.02, "HSE06": -0.03}, "lowest_site_at_the_interface": {"relaxed_in": "r2SCAN", "place": "the second atomic layer of Ti₅Si₃", "sort": "in place of Si", "height_over_the_boundary_A": 2.1, "neighbours": "6 Ti at 2.44 to 2.55 Å", "replaces_atom": 104}, "partition_energy_eV": {"inside Ti₅Si₃ less inside Si": {"r2SCAN": -1.06, "HSE06": -1.1}}, "barriers_eV": {"r2SCAN": {"clean": {"for electrons": 0.5, "for holes": 0.28}, "doped": {"for electrons": 0.48, "for holes": 0.3}}, "HSE06": {"clean": {"for electrons": 0.67, "for holes": 0.49}, "doped": {"for electrons": 0.64, "for holes": 0.52}}}, "at_a_lower_density_in_r2SCAN": {"dopant_density_in_1e14_per_cm2": 0.65, "segregation_energy_eV": {"from the interior of Si": -1.2, "from the interior of Ti₅Si₃": -0.19}, "electron_barrier_shift_eV": -0.01, "neighbours_at_the_interface": "6 Ti at 2.46 to 2.55 Å"}, "over_all_sorts_of_site_in_r2SCAN": {"lowest_sort": {"at the interface": "as an interstitial", "inside Si": "in place of Si", "inside Ti₅Si₃": "as an interstitial"}, "segregation_energy_eV": {"from the interior of Si": -1.75, "from the interior of Ti₅Si₃": 0.69}, "electron_barrier_shift_eV": 0.03}, "sites": [{"relaxed_in": "r2SCAN", "place": "the interior of Si", "sort": "in place of Si", "height_over_the_boundary_A": -16.4, "neighbours": "4 Si at 2.42 to 2.44 Å", "replaces_atom": 35, "counts_as_the_interface": false, "energy_eV": {"r2SCAN": 1.25, "HSE06": 1.28}, "raises_the_upper_ends_levels_against_the_lowers_by_eV": {"r2SCAN": 0.59}}, {"relaxed_in": "r2SCAN", "place": "the sixth atomic layer of Si", "sort": "in place of Si", "height_over_the_boundary_A": -7.8, "neighbours": "4 Si at 2.41 to 2.44 Å", "replaces_atom": 40, "counts_as_the_interface": false, "energy_eV": {"r2SCAN": 1.11}, "raises_the_upper_ends_levels_against_the_lowers_by_eV": {"r2SCAN": 0.51}}, {"relaxed_in": "r2SCAN", "place": "the third atomic layer of Si", "sort": "in place of Si", "height_over_the_boundary_A": -3.7, "neighbours": "4 Si at 2.41 to 2.67 Å", "replaces_atom": 74, "counts_as_the_interface": true, "energy_eV": {"r2SCAN": 0.61, "HSE06": 0.57}, "electron_barrier_shift_eV": {"r2SCAN": -0.36, "HSE06": -0.45}}, {"relaxed_in": "r2SCAN", "place": "the second atomic layer of Si", "sort": "in place of Si", "height_over_the_boundary_A": -1.6, "neighbours": "3 Si at 2.37 to 2.45 Å and 1 Ti at 2.74 Å", "replaces_atom": 82, "counts_as_the_interface": true, "energy_eV": {"r2SCAN": 0.25}, "electron_barrier_shift_eV": {"r2SCAN": -0.14}}, {"relaxed_in": "r2SCAN", "place": "the first atomic layer of Si", "sort": "in place of Si", "height_over_the_boundary_A": -1.1, "neighbours": "4 Si at 2.47 to 2.76 Å and 2 Ti at 2.59 to 2.84 Å", "replaces_atom": 79, "counts_as_the_interface": true, "energy_eV": {"r2SCAN": 0.48}, "electron_barrier_shift_eV": {"r2SCAN": 0.0}}, {"relaxed_in": "r2SCAN", "place": "the first atomic layer of Ti₅Si₃", "sort": "in place of Si", "height_over_the_boundary_A": 1.1, "neighbours": "6 Ti at 2.54 to 2.79 Å and 1 Si at 2.63 Å", "replaces_atom": 90, "counts_as_the_interface": true, "energy_eV": {"r2SCAN": 0.31}, "electron_barrier_shift_eV": {"r2SCAN": 0.01}}, {"relaxed_in": "r2SCAN", "place": "the second atomic layer of Ti₅Si₃", "sort": "in place of Si", "height_over_the_boundary_A": 2.1, "neighbours": "6 Ti at 2.44 to 2.55 Å", "replaces_atom": 104, "counts_as_the_interface": true, "energy_eV": {"r2SCAN": 0.0, "HSE06": 0.0}, "electron_barrier_shift_eV": {"r2SCAN": -0.02, "HSE06": -0.03}}, {"relaxed_in": "r2SCAN", "place": "the third atomic layer of Ti₅Si₃", "sort": "in place of Si", "height_over_the_boundary_A": 3.5, "neighbours": "9 Ti at 2.66 to 2.77 Å", "replaces_atom": 95, "counts_as_the_interface": true, "energy_eV": {"r2SCAN": 0.24}, "electron_barrier_shift_eV": {"r2SCAN": 0.02}}, {"relaxed_in": "r2SCAN", "place": "the interface", "sort": "as an interstitial", "height_over_the_boundary_A": 4.9, "neighbours": "6 Ti at 2.42 to 2.47 Å", "counts_as_the_interface": true, "energy_eV": {"r2SCAN": -0.5, "HSE06": -0.57}, "electron_barrier_shift_eV": {"r2SCAN": 0.03, "HSE06": 0.03}}, {"relaxed_in": "r2SCAN", "place": "the interior of Ti₅Si₃", "sort": "as an interstitial", "height_over_the_boundary_A": 7.2, "neighbours": "6 Ti at 2.46 to 2.47 Å", "counts_as_the_interface": false, "energy_eV": {"r2SCAN": -1.19}}, {"relaxed_in": "r2SCAN", "place": "the interior of Ti₅Si₃", "sort": "in place of Si", "height_over_the_boundary_A": 8.5, "neighbours": "9 Ti at 2.65 to 2.81 Å", "replaces_atom": 112, "counts_as_the_interface": false, "energy_eV": {"r2SCAN": 0.19, "HSE06": 0.18}}, {"relaxed_in": "r2SCAN", "place": "the interior of Ti₅Si₃", "sort": "as an interstitial", "height_over_the_boundary_A": 9.8, "neighbours": "6 Ti at 2.46 Å", "counts_as_the_interface": false, "energy_eV": {"r2SCAN": -1.08}}], "change_in_an_electrons_potential_energy": {"about": "In r²SCAN, with the dopant on that lowest site: the median over the other atoms in slices of 4 Å, against the deep atoms of Si.", "height_over_the_boundary_A": [-29, -26, -22, -18, -14, -10, -6, -2, 2, 6, 10, 14, 16], "eV": [0.0, 0.0, 0.0, 0.0, 0.0, 0.0, 0.0, 0.0, -0.01, 0.01, 0.02, 0.02, 0.02]}, "structures": {"about": "Cartesian positions in Å, both relaxed in r²SCAN. The doped one has the lowest site at the interface, and began from PET-MAD's relaxed structure. Atoms count from 1.", "cell": [[7.6993, 0.0, 0.0], [-3.8496, 6.6678, 0.0], [0.0, 0.0, 60.2608]], "boundary_z": 37.68, "held_atoms": [1, 2, 8, 9, 15, 16, 22, 23, 29, 30, 31, 32, 131, 132, 133, 134, 135, 136, 137, 138], "clean": ["Si -1.913 3.333 7.995", "Si 0.012 4.444 8.754", "Si 0.012 4.442 11.109", "Si 1.936 5.553 11.896", "Si 1.936 5.551 14.253", "Si -3.838 6.663 15.038", "Si -3.838 6.661 17.394", "Si -3.838 6.667 7.996", "Si 1.937 1.110 8.755", "Si 1.937 1.108 11.110", "Si 3.861 2.219 11.897", "Si 3.862 2.217 14.255", "Si -1.913 3.329 15.040", "Si -1.913 3.328 17.397", "Si 1.937 3.333 7.995", "Si 3.862 4.444 8.755", "Si 3.862 4.442 11.110", "Si -1.913 5.553 11.896", "Si -1.913 5.551 14.253", "Si 0.011 6.662 15.040", "Si 0.011 6.661 17.398", "Si 0.012 6.667 7.995", "Si 5.786 1.110 8.755", "Si 5.787 1.108 11.110", "Si 0.012 2.219 11.896", "Si 0.012 2.218 14.253", "Si 1.936 3.329 15.040", "Si 1.936 3.328 17.397", "H -1.914 3.333 6.500", "H -3.838 6.666 6.501", "H 1.938 3.333 6.500", "H 3.862 0.000 6.500", "Si 1.935 1.105 18.182", "Si 1.934 1.103 20.539", "Si 3.861 2.214 21.319", "Si 3.861 2.211 23.674", "Si -1.919 3.324 24.467", "Si -1.922 3.321 26.823", "Si 0.011 4.428 27.583", "Si 0.011 4.418 29.929", "Si 1.910 5.543 30.739", "Si 0.011 4.438 18.187", "Si 0.011 4.437 20.546", "Si 1.938 5.550 21.328", "Si 1.939 5.548 23.686", "Si -3.839 6.658 24.489", "Si -3.838 6.657 26.855", "Si 1.947 1.107 27.620", "Si 1.957 1.110 29.981", "Si 3.867 2.212 30.849", "Si 5.787 1.104 18.181", "Si 5.787 1.103 20.538", "Si 0.010 2.213 21.331", "Si 0.010 2.210 23.690", "Si 1.939 3.323 24.463", "Si 1.942 3.321 26.817", "Si 3.857 4.427 27.634", "Si 3.855 4.422 30.001", "Si -1.897 5.542 30.714", "Si 3.861 4.439 18.181", "Si 3.861 4.437 20.538", "Si -1.916 5.549 21.328", "Si -1.918 5.548 23.686", "Si 0.010 6.658 24.463", "Si 0.010 6.656 26.818", "Si 5.773 1.104 27.618", "Si 5.765 1.103 29.977", "Si 0.007 2.201 30.727", "Si 1.878 5.535 33.091", "Si 3.869 6.615 33.716", "Si 3.847 6.447 36.024", "Si 1.733 1.111 37.039", "Si 3.878 2.238 33.247", "Si -1.846 3.363 33.961", "Si -1.551 3.440 36.352", "Si -0.151 6.390 36.385", "Si -1.858 5.531 33.056", "Si 3.844 -0.011 33.999", "Si 5.790 1.057 36.648", "Si 0.009 2.220 33.074", "Si 1.893 3.337 33.921", "Si 1.706 3.359 36.288", "Si 3.929 4.154 36.874", "Ti 1.299 1.754 39.672", "Ti 5.017 3.960 39.640", "Ti 0.149 4.449 38.188", "Ti 6.133 1.225 41.178", "Ti -0.668 6.205 41.246", "Ti 2.320 4.495 41.277", "Si -1.083 2.188 38.733", "Si -1.732 6.134 38.918", "Si 2.591 3.771 38.798", "Si -0.259 3.547 41.033", "Si -3.319 6.216 41.064", "Si 3.613 2.169 41.117", "Ti 5.141 3.977 42.354", "Ti 1.297 1.763 42.362", "Ti 0.325 4.500 43.645", "Ti 3.242 6.192 43.642", "Ti 4.179 1.201 43.654", "Si -1.043 2.141 43.646", "Si -1.725 6.196 43.679", "Si 2.815 3.572 43.682", "Si 1.278 6.099 39.729", "Ti 3.425 6.341 38.553", "Ti 4.048 1.268 38.544", "Ti 1.293 1.748 44.930", "Ti 5.152 3.966 44.923", "Ti 6.123 1.208 46.183", "Ti -0.643 6.193 46.192", "Ti 2.271 4.511 46.185", "Si -0.207 3.588 46.186", "Si -3.386 6.192 46.185", "Si 3.645 2.132 46.187", "Ti 5.150 3.969 47.450", "Ti 1.301 1.746 49.962", "Ti 1.300 1.747 47.450", "Ti 5.148 3.968 49.965", "Ti 0.331 4.515 48.718", "Ti 3.240 6.194 48.719", "Ti 4.180 1.204 48.721", "Ti 6.120 1.204 51.234", "Ti -0.637 6.191 51.234", "Ti 2.268 4.513 51.234", "Si -1.043 2.136 48.707", "Si -1.713 6.192 48.710", "Si 2.807 3.585 48.707", "Si -0.207 3.579 51.260", "Si -3.384 6.192 51.260", "Si 3.643 2.134 51.262", "Ti 5.151 3.969 52.498", "Ti 1.302 1.746 52.498", "Ti 0.330 4.508 53.761", "Ti 3.246 6.192 53.761", "Ti 4.179 1.207 53.761", "Si -1.043 2.130 53.761", "Si -1.708 6.192 53.761", "Si 2.806 3.586 53.761"], "doped": ["Si -1.913 3.333 7.979", "Si 0.012 4.444 8.738", "Si 0.016 4.442 11.093", "Si 1.941 5.553 11.881", "Si 1.944 5.551 14.237", "Si -3.830 6.663 15.022", "Si -3.827 6.661 17.379", "Si -3.838 6.667 7.980", "Si 1.937 1.110 8.739", "Si 1.941 1.108 11.094", "Si 3.866 2.219 11.882", "Si 3.869 2.218 14.239", "Si -1.905 3.329 15.024", "Si -1.902 3.328 17.382", "Si 1.937 3.333 7.979", "Si 3.862 4.444 8.740", "Si 3.866 4.442 11.095", "Si -1.908 5.553 11.881", "Si -1.905 5.551 14.237", "Si 0.019 6.662 15.025", "Si 0.022 6.661 17.383", "Si 0.012 6.667 7.979", "Si 5.786 1.110 8.739", "Si 5.790 1.108 11.094", "Si 0.016 2.219 11.880", "Si 0.019 2.218 14.237", "Si 1.944 3.329 15.024", "Si 1.946 3.328 17.382", "H -1.914 3.333 6.484", "H -3.838 6.666 6.485", "H 1.938 3.333 6.484", "H 3.862 0.000 6.484", "Si 1.946 1.105 18.167", "Si 1.948 1.103 20.524", "Si 3.875 2.214 21.304", "Si 3.878 2.212 23.659", "Si -1.902 3.324 24.451", "Si -1.902 3.323 26.807", "Si 0.031 4.429 27.569", "Si 0.033 4.420 29.916", "Si 1.933 5.545 30.723", "Si 0.022 4.439 18.172", "Si 0.025 4.437 20.531", "Si 1.952 5.550 21.313", "Si 1.956 5.549 23.671", "Si -3.821 6.659 24.474", "Si -3.818 6.659 26.839", "Si 1.968 1.108 27.605", "Si 1.980 1.112 29.965", "Si 3.890 2.214 30.834", "Si 5.798 1.105 18.166", "Si 5.801 1.103 20.523", "Si 0.025 2.213 21.316", "Si 0.027 2.211 23.675", "Si 1.957 3.324 24.448", "Si 1.963 3.323 26.803", "Si 3.878 4.429 27.619", "Si 3.878 4.425 29.986", "Si -1.873 5.545 30.702", "Si 3.872 4.439 18.166", "Si 3.875 4.438 20.522", "Si -1.902 5.549 21.313", "Si -1.901 5.549 23.671", "Si 0.027 6.659 24.447", "Si 0.030 6.657 26.802", "Si 5.793 1.105 27.602", "Si 5.787 1.105 29.961", "Si 0.031 2.202 30.710", "Si 1.903 5.536 33.075", "Si 3.894 6.613 33.706", "Si 3.857 6.460 36.017", "Si 1.749 1.115 37.024", "Si 3.905 2.241 33.233", "Si -1.816 3.363 33.942", "Si -1.523 3.453 36.330", "Si -0.126 6.389 36.374", "Si -1.830 5.534 33.045", "Si 3.874 -0.007 33.987", "Si 5.802 1.076 36.635", "Si 0.035 2.217 33.056", "Si 1.918 3.338 33.903", "Si 1.721 3.367 36.267", "Si 3.955 4.150 36.862", "Ti 1.290 1.729 39.671", "Ti 5.041 3.955 39.659", "Ti 0.196 4.448 38.179", "Ti 6.145 1.256 41.189", "Ti -0.687 6.203 41.248", "Ti 2.314 4.489 41.246", "Si -1.059 2.210 38.713", "Si -1.744 6.121 38.889", "Si 2.663 3.656 38.782", "Si -0.260 3.534 41.064", "Si -3.316 6.208 41.075", "Si 3.601 2.181 41.123", "Ti 5.139 3.980 42.362", "Ti 1.294 1.755 42.365", "Ti 0.323 4.505 43.643", "Ti 3.233 6.196 43.635", "Ti 4.179 1.202 43.651", "Si -1.043 2.148 43.655", "Si -1.730 6.196 43.684", "Si 2.809 3.574 43.671", "As 1.280 6.155 39.734", "Ti 3.437 6.313 38.544", "Ti 4.027 1.298 38.522", "Ti 1.293 1.751 44.933", "Ti 5.143 3.968 44.927", "Ti 6.119 1.210 46.185", "Ti -0.647 6.194 46.192", "Ti 2.268 4.511 46.183", "Si -0.210 3.589 46.185", "Si -3.391 6.194 46.183", "Si 3.641 2.133 46.189", "Ti 5.149 3.971 47.450", "Ti 1.299 1.747 49.963", "Ti 1.296 1.748 47.451", "Ti 5.146 3.968 49.965", "Ti 0.329 4.515 48.719", "Ti 3.238 6.195 48.720", "Ti 4.178 1.204 48.721", "Ti 6.120 1.204 51.234", "Ti -0.637 6.191 51.234", "Ti 2.268 4.513 51.234", "Si -1.045 2.137 48.708", "Si -1.715 6.192 48.711", "Si 2.805 3.586 48.705", "Si -0.208 3.579 51.260", "Si -3.385 6.192 51.260", "Si 3.643 2.134 51.263", "Ti 5.151 3.969 52.498", "Ti 1.302 1.746 52.498", "Ti 0.330 4.508 53.761", "Ti 3.246 6.192 53.761", "Ti 4.179 1.207 53.761", "Si -1.043 2.130 53.761", "Si -1.708 6.192 53.761", "Si 2.806 3.586 53.761"]}, "notes_on_the_results": {"warnings": ["At the interface r²SCAN puts As 0.50 eV lower as an interstitial, so the main values aren't those of its lowest site.", "In r²SCAN a site about halfway to the interior of Si differs from the like site there by −0.14 eV, so that reference depends on its depth or its neighbours.", "Inside Ti₅Si₃, r²SCAN puts As 1.38 eV lower as an interstitial, so the main value from there isn't counted from its lowest site.", "In r²SCAN As lies lower inside Ti₅Si₃ than on any site that was found at the interface."]}, "run_times": ["r²SCAN relaxation in our DFT code, 24 runs (138 to 139 atoms): 196 to 434 s each on 16 vCPUs (AMD EPYC).", "search of the dopant's sites with the learned potential PET-MAD (138 atoms): 636 s on 16 vCPUs (AMD EPYC).", "r²SCAN single point in our DFT code, 29 runs (2 to 139 atoms): 3 to 927 s each on 16 vCPUs (AMD EPYC, Intel Xeon).", "HSE06 single point in our DFT code, 12 runs (138 to 139 atoms): 187 to 547 s each on 32 vCPUs (AMD EPYC).", "HSE06 single point in our DFT code (2 atoms): 7 s on 16 vCPUs (AMD EPYC).", "r²SCAN relaxation in our DFT code, 4 runs (414 atoms): 566 to 1,217 s each on 32 vCPUs (AMD EPYC).", "r²SCAN single point in our DFT code, 4 runs (414 atoms): 227 to 927 s each on 32 vCPUs (AMD EPYC).", "r²SCAN band edges of a bulk crystal in our DFT code, 2 runs (2 atoms): 5 s each on 16 vCPUs (AMD EPYC).", "HSE06 band edges of a bulk crystal in our DFT code (2 atoms): 7 s on 16 vCPUs (AMD EPYC)."]}